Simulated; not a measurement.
{"formula": "TiOBr", "space_group": "Pmmn", "property": "band gap", "method": {"name": "HSE06, without phonons or spin–orbit coupling", "program": "dft", "known_error": "In our tests on seven magnetic oxides of Ti or V, HSE06's gap was 0.9 to 2.2 eV wider than the measured one."}, "notes": ["Whether the gap is direct is judged in the zone of the magnetic cell, which is twice as large as the crystal's primitive cell and folds its bands.", "HSE06 can hold up moments and open a false gap in a compound that is really a metal, as many with one d electron or a mixed valence are.", "The remaining notes are on the crystal's structure and ground state.", "r²SCAN+U+rVV10 can choose the wrong magnetic order, or give one to a crystal that really has none.", "A U can give moments to a compound with one d electron that really has none, as it does the metal SrVO₃, and VO₂, whose ions really pair."], "values": {"band_gap_eV": 2.2, "gap_type": "indirect", "least_direct_gap_eV": 2.32, "sizes_of_the_largest_moments_within_atomic_spheres_μB": {"Ti": 0.68}}, "measured": ["The measured optical gap is about 2 eV, between 4 and 300 K, by optical transmittance, on a single crystal, taken here to be of the form with space group Pmmn (Rückamp, thesis, 2006).", "A measured optical gap includes the effect of vibrations, which usually narrow it, by as much as 1 eV in the widest gaps. The exciton's binding lowers it too, and only some calculations include that. It can lie above a calculated one where the gap is indirect or forbidden, or where it is read from a Tauc plot, which depends on the kind of transition that is assumed.", "Measured: band gap 2.0 eV (single crystal, transmittance edge).", "Measured: band gap 1.65 eV (bulk).", "Measured: band gap 1.65 eV.", "Measured: optical gap 2.0 eV (roughly, between 4 and 300 K, by optical transmittance, on a single crystal)."], "structure": {"origin_choice": 2, "cell": {"a": 3.522, "b": 3.777, "c": 8.505}, "sites": [["Ti", "2a", 0.25, 0.25, 0.1106], ["O", "2b", 0.25, 0.75, 0.0495], ["Br", "2b", 0.25, 0.75, 0.6706]], "relaxed_in": "r²SCAN+U+rVV10 (U = 1.4 eV on Ti)", "starting_structure": "a measured one from the Crystallography Open Database"}, "ground_state": {"method": "r²SCAN+U+rVV10", "program": "dft", "energy_above_hull_meV_per_atom": 0, "band_gap_eV": 1.3, "magnetic_order": "antiferromagnetic"}, "run_times": {"this_property": ["HSE06 single point with band energies (12 atoms, 36 k-points, bands at 5 k-points, spin-polarised): 27 s on 16 vCPUs (AMD EPYC)."]}}